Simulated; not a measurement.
{"material": "amorphous Ta₂O₅ on 3C-SiC", "family": "amorphous insulators on silicon, germanium and other cubic channels", "design": {"channel": "3C-SiC", "host": "Ta", "guest": null, "share": 0.4, "nitrogen": 0}, "what": "one periodic stack of amorphous Ta₂O₅ and 3C-SiC(001), with two interfaces", "formula": "Ta22C60O75Si70", "method": "A stack is periodic, with two abrupt interfaces on 3C-SiC(001), and has no native oxide, interlayer, hydrogen or fixed charge. Both of the channel's faces end in Si. The insulator has just enough extra anions to take the electrons of the faces' cut bonds. The insulator was melted and quenched between the faces by the learned potential PET-MAD, with every mass set to 25 u, under restraints that keep the channel whole, its back bonds free of anions, the anions apart and the film unpolarised. Then r²SCAN relaxed it for up to about eight steps at one k-point, with the channel's inner planes held, and lined up the two sides by the potentials at their atoms. The insulator's edges are medians over 6 cells of the glass alone, which PET-MAD quenched and r²SCAN relaxed. They are from PBE0 with 1/ε∞ of exact exchange, in one snapshot of PET-MAD's zero-point and 300 K vibrations. The channel's edges are HSE06's at r²SCAN's lattice, with the valence edge raised as spin–orbit coupling raises r²SCAN's. The code is our DFT code, but for the channel's lattice and spin–orbit shift and the glass's ε∞, which are VASP's.", "check_against_measurements": {"summary": "This method failed its check, against internal photoemission from one group on 12 channels and photoemission from seven groups on silicon. Between channels, a change in the insulator's conduction edge over the channel's valence edge was 0.68 eV off (root mean square), where 0.5 was allowed and predicting no change gives 0.70. A change of insulator was 0.69 eV off for electrons, against 0.64, and 0.87 for holes, against 0.92. Without silica, both were about twice as far off as predicting no change. Against internal photoemission, the conduction edges of insulators other than silica lay 0.5 eV too low on silicon, on average, and 0.5 eV too high on germanium. Barriers for holes were 0.7 eV too high on average, and Al₂O₃'s and HfO₂'s on silicon 0.9 to 2.3 eV too high. Nine of the alloy channels weren't compared, SiGe among them. The channel's gap, which the barrier for electrons subtracts, is unchecked, as are the density, the permittivity and the bonds.", "properties": {}}, "caveats": ["The potential feels no long-range field, and it sets where the ions near the interface end up, and so the interface's dipole. Melting eight pairs again in r²SCAN moved their mean barriers by up to 0.7 eV, and the standard errors leave that out.", "A stack has a gap if r²SCAN gives it over 0.3 eV at its one k-point. The others are averaged in, and the mean is unsound if they are the majority.", "By our own rule, a cell is partly crystallised if its cations' strongest Bragg peak is over half a perfect crystal's. Glassy ones have 0.15 to 0.4 of it, and some lie between.", "The hybrid's gaps of these glasses can miss those of real films by about 2 eV either way. Silica's is 9.9 eV against a measured 8.9 (Afanas'ev and Stesmans, 2000)."], "this_stack": {"electron_barrier_ev": 1.178, "hole_barrier_ev": 2.28, "r2scan_gap_at_one_k_point_ev": 2.402}, "mean_of_all_stacks": {"electron_barrier_ev": 1.154, "hole_barrier_ev": 2.304, "percent_with_a_gap": 100.0}, "partly_crystallised": false, "strongest_bragg_peak_of_the_cations": 0.286, "mean_atom_of_the_channel_faces": {"bonds_to_insulator_anions": 2.0, "bonds_to_insulator_cations": 0.0, "bonds_along_the_face": 0.0, "share_with_under_four_bonds": 0.0}, "largest_force_left_ev_angstrom": 0.08, "quench_ps": 13.8, "structure_from_learned_potential": {"lattice_angstrom": [[8.708, 4.354, 0.0], [-4.354, 8.708, 0.0], [0.0, 0.0, 31.316]], "sites_fractional": [["Si", 0.0243, 0.0282, 0.4221], ["Si", 0.3148, 0.1045, 0.4139], ["Si", 0.1995, 0.4014, 0.4155], ["Si", 0.4972, 0.4998, 0.4157], ["Si", 0.3814, 0.7946, 0.4143], ["Si", 0.6675, 0.8881, 0.4208], ["Si", 0.6023, 0.2015, 0.4143], ["Si", 0.9023, 0.2995, 0.4161], ["Si", 0.795, 0.5993, 0.4165], ["Si", 0.0908, 0.7005, 0.4164], ["C", 0.2534, 0.2527, 0.3814], ["C", 0.3488, 0.9497, 0.3806], ["C", 0.4444, 0.6475, 0.3815], ["C", 0.5499, 0.3509, 0.3816], ["C", 0.6494, 0.0448, 0.3837], ["C", 0.7421, 0.7511, 0.3842], ["C", 0.8485, 0.4502, 0.3827], ["C", 0.955, 0.1533, 0.3817], ["C", 0.0436, 0.8593, 0.3863], ["C", 0.1464, 0.5517, 0.3822], ["Si", 0.1022, 0.2014, 0.3468], ["Si", 0.1956, 0.9017, 0.3479], ["Si", 0.2965, 0.5987, 0.347], ["Si", 0.4011, 0.3014, 0.3467], ["Si", 0.5004, 0.9985, 0.347], ["Si", 0.5968, 0.6993, 0.3476], ["Si", 0.7005, 0.4003, 0.3473], ["Si", 0.8021, 0.0972, 0.3486], ["Si", 0.8955, 0.8044, 0.3497], ["Si", 0.9981, 0.5, 0.3475], ["C", 0.15, 0.05, 0.3128], ["C", 0.45, 0.15, 0.3128], ["C", 0.35, 0.45, 0.3128], ["C", 0.65, 0.55, 0.3128], ["C", 0.55, 0.85, 0.3128], ["C", 0.85, 0.95, 0.3128], ["C", 0.75, 0.25, 0.3128], ["C", 0.05, 0.35, 0.3128], ["C", 0.95, 0.65, 0.3128], ["C", 0.25, 0.75, 0.3128], ["Si", 0.0, 0.0, 0.2781], ["Si", 0.3, 0.1, 0.2781], ["Si", 0.2, 0.4, 0.2781], ["Si", 0.5, 0.5, 0.2781], ["Si", 0.4, 0.8, 0.2781], ["Si", 0.7, 0.9, 0.2781], ["Si", 0.6, 0.2, 0.2781], ["Si", 0.9, 0.3, 0.2781], ["Si", 0.8, 0.6, 0.2781], ["Si", 0.1, 0.7, 0.2781], ["C", 0.25, 0.25, 0.2433], ["C", 0.35, 0.95, 0.2433], ["C", 0.45, 0.65, 0.2433], ["C", 0.55, 0.35, 0.2433], ["C", 0.65, 0.05, 0.2433], ["C", 0.75, 0.75, 0.2433], ["C", 0.85, 0.45, 0.2433], ["C", 0.95, 0.15, 0.2433], ["C", 0.05, 0.85, 0.2433], ["C", 0.15, 0.55, 0.2433], ["Si", 0.1, 0.2, 0.2086], ["Si", 0.2, 0.9, 0.2086], ["Si", 0.3, 0.6, 0.2086], ["Si", 0.4, 0.3, 0.2086], ["Si", 0.5, 1.0, 0.2086], ["Si", 0.6, 0.7, 0.2086], ["Si", 0.7, 0.4, 0.2086], ["Si", 0.8, 0.1, 0.2086], ["Si", 0.9, 0.8, 0.2086], ["Si", 1.0, 0.5, 0.2086], ["C", 0.15, 0.05, 0.1738], ["C", 0.45, 0.15, 0.1738], ["C", 0.35, 0.45, 0.1738], ["C", 0.65, 0.55, 0.1738], ["C", 0.55, 0.85, 0.1738], ["C", 0.85, 0.95, 0.1738], ["C", 0.75, 0.25, 0.1738], ["C", 0.05, 0.35, 0.1738], ["C", 0.95, 0.65, 0.1738], ["C", 0.25, 0.75, 0.1738], ["Si", 0.0, 0.0, 0.139], ["Si", 0.3, 0.1, 0.139], ["Si", 0.2, 0.4, 0.139], ["Si", 0.5, 0.5, 0.139], ["Si", 0.4, 0.8, 0.139], ["Si", 0.7, 0.9, 0.139], ["Si", 0.6, 0.2, 0.139], ["Si", 0.9, 0.3, 0.139], ["Si", 0.8, 0.6, 0.139], ["Si", 0.1, 0.7, 0.139], ["C", 0.25, 0.25, 0.1043], ["C", 0.35, 0.95, 0.1043], ["C", 0.45, 0.65, 0.1043], ["C", 0.55, 0.35, 0.1043], ["C", 0.65, 0.05, 0.1043], ["C", 0.75, 0.75, 0.1043], ["C", 0.85, 0.45, 0.1043], ["C", 0.95, 0.15, 0.1043], ["C", 0.05, 0.85, 0.1043], ["C", 0.15, 0.55, 0.1043], ["Si", 0.1032, 0.2008, 0.0677], ["Si", 0.202, 0.898, 0.0712], ["Si", 0.2999, 0.5986, 0.0704], ["Si", 0.3962, 0.2989, 0.0681], ["Si", 0.498, 0.0008, 0.0699], ["Si", 0.6021, 0.6997, 0.0697], ["Si", 0.7034, 0.4024, 0.0682], ["Si", 0.7998, 0.1021, 0.0706], ["Si", 0.8977, 0.8021, 0.0709], ["Si", 0.9968, 0.5008, 0.0675], ["C", 0.155, 0.0433, 0.0357], ["C", 0.4445, 0.1474, 0.0323], ["C", 0.3481, 0.452, 0.0337], ["C", 0.6563, 0.5536, 0.0318], ["C", 0.5498, 0.8506, 0.0367], ["C", 0.8484, 0.9523, 0.037], ["C", 0.7512, 0.2493, 0.0344], ["C", 0.0507, 0.3517, 0.0288], ["C", 0.9444, 0.6576, 0.0347], ["C", 0.2513, 0.749, 0.0368], ["Si", 0.0031, 0.99, 0.0042], ["Si", 0.3034, 0.0647, 0.9976], ["Si", 0.1983, 0.4344, 0.9954], ["Si", 0.5022, 0.4974, 0.0006], ["Si", 0.4059, 0.7847, 0.0031], ["Si", 0.6938, 0.9176, 0.0034], ["Si", 0.598, 0.2041, 0.0008], ["Si", 0.9012, 0.2717, 0.9969], ["Si", 0.7959, 0.6376, 0.996], ["Si", 0.0966, 0.7135, 0.0037], ["O", 0.4285, 0.5974, 0.7324], ["O", 0.0394, 0.3876, 0.8919], ["O", 0.9437, 0.6485, 0.4405], ["O", 0.5213, 0.5082, 0.5664], ["O", 0.9177, 0.3487, 0.646], ["O", 0.1907, 0.511, 0.579], ["O", 0.8225, 0.6515, 0.7228], ["Ta", 0.4328, 0.0764, 0.552], ["O", 0.2364, 0.0769, 0.5463], ["O", 0.7194, 0.3625, 0.8764], ["O", 0.8505, 0.5791, 0.951], ["O", 0.903, 0.1386, 0.6994], ["O", 0.628, 0.6184, 0.6745], ["Ta", 0.9793, 0.7989, 0.746], ["O", 0.6125, 0.3843, 0.7117], ["O", 0.4315, 0.0108, 0.6083], ["O", 0.7231, 0.1738, 0.7686], ["O", 0.3488, 0.4498, 0.4397], ["O", 0.2543, 0.9267, 0.8552], ["O", 0.0472, 0.1069, 0.8976], ["O", 0.31, 0.1892, 0.8698], ["O", 0.5499, 0.3504, 0.9764], ["O", 0.7477, 0.2516, 0.4388], ["O", 0.8867, 0.0864, 0.6142], ["Ta", 0.7596, 0.7663, 0.8319], ["O", 0.8242, 0.463, 0.5699], ["O", 0.9222, 0.6309, 0.6237], ["O", 0.1264, 0.4673, 0.657], ["O", 0.253, 0.379, 0.9497], ["O", 0.1146, 0.654, 0.7248], ["O", 0.2249, 0.3787, 0.7213], ["O", 0.1553, 0.888, 0.7561], ["Ta", 0.793, 0.0556, 0.5066], ["O", 0.6475, 0.0585, 0.9765], ["O", 0.4579, 0.1526, 0.4402], ["O", 0.7372, 0.784, 0.9757], ["O", 0.3623, 0.9202, 0.9759], ["Ta", 0.8611, 0.4515, 0.9043], ["O", 0.3794, 0.743, 0.5816], ["Ta", 0.6916, 0.2935, 0.8167], ["O", 0.5526, 0.1714, 0.8386], ["O", 0.578, 0.8895, 0.8471], ["O", 0.6377, 0.3006, 0.6195], ["O", 0.9278, 0.007, 0.5433], ["Ta", 0.6587, 0.3652, 0.566], ["O", 0.4528, 0.6436, 0.9764], ["O", 0.4763, 0.2546, 0.5517], ["O", 0.0691, 0.1077, 0.8079], ["Ta", 0.9974, 0.4532, 0.6035], ["O", 0.1808, 0.0578, 0.4412], ["O", 0.9203, 0.7198, 0.7978], ["O", 0.5168, 0.8406, 0.4411], ["O", 0.961, 0.3442, 0.7376], ["Ta", 0.2801, 0.0254, 0.7325], ["O", 0.0512, 0.352, 0.4395], ["O", 0.3973, 0.0157, 0.7825], ["O", 0.6454, 0.5482, 0.4403], ["O", 0.8955, 0.9646, 0.7634], ["Ta", 0.0653, 0.2957, 0.6881], ["O", 0.0361, 0.286, 0.568], ["O", 0.5924, 0.0074, 0.5253], ["O", 0.8452, 0.3297, 0.9521], ["O", 0.3065, 0.6684, 0.651], ["O", 0.8845, 0.2823, 0.8172], ["Ta", 0.3105, 0.8617, 0.6263], ["Ta", 0.2561, 0.5548, 0.7026], ["Ta", 0.7961, 0.7049, 0.6621], ["O", 0.05, 0.8525, 0.9768], ["Ta", 0.6226, 0.5761, 0.7382], ["Ta", 0.0676, 0.99, 0.8521], ["O", 0.712, 0.8579, 0.6377], ["Ta", 0.4361, 0.0175, 0.8401], ["O", 0.1421, 0.9122, 0.6087], ["O", 0.6505, 0.7143, 0.7831], ["O", 0.4053, 0.4178, 0.6458], ["O", 0.3935, 0.1717, 0.7049], ["O", 0.7421, 0.2339, 0.5262], ["O", 0.1322, 0.1727, 0.6391], ["O", 0.14, 0.5809, 0.976], ["O", 0.2392, 0.7469, 0.4403], ["O", 0.9584, 0.125, 0.978], ["Ta", 0.5244, 0.2751, 0.674], ["Ta", 0.1856, 0.2469, 0.9089], ["O", 0.9379, 0.0807, 0.4632], ["O", 0.2425, 0.1298, 0.9548], ["Ta", 0.8034, 0.0253, 0.6618], ["O", 0.8935, 0.9022, 0.8545], ["O", 0.7878, 0.6237, 0.8683], ["O", 0.7527, 0.9111, 0.4637], ["O", 0.9132, 0.8599, 0.6867], ["O", 0.1285, 0.1399, 0.7286], ["Ta", 0.9213, 0.1701, 0.7653], ["O", 0.6372, 0.4511, 0.788], ["Ta", 0.3621, 0.5525, 0.5999], ["O", 0.6345, 0.1085, 0.6726], ["O", 0.3201, 0.912, 0.6856], ["Ta", 0.0702, 0.1059, 0.585]]}, "structure_after_r2scan": {"lattice_angstrom": [[8.708, 4.354, 0.0], [-4.354, 8.708, 0.0], [0.0, 0.0, 31.316]], "sites_fractional": [["Si", 0.0289, 0.0224, 0.4204], ["Si", 0.317, 0.1047, 0.414], ["Si", 0.2012, 0.4008, 0.4156], ["Si", 0.4984, 0.4995, 0.4155], ["Si", 0.383, 0.7951, 0.4141], ["Si", 0.6704, 0.8813, 0.4193], ["Si", 0.606, 0.2009, 0.4151], ["Si", 0.9037, 0.301, 0.4158], ["Si", 0.7963, 0.599, 0.416], ["Si", 0.0927, 0.6998, 0.416], ["C", 0.2547, 0.2525, 0.3815], ["C", 0.3502, 0.95, 0.3806], ["C", 0.4454, 0.6476, 0.3815], ["C", 0.5514, 0.3498, 0.3819], ["C", 0.6525, 0.0435, 0.3845], ["C", 0.743, 0.7481, 0.3826], ["C", 0.8497, 0.4502, 0.3824], ["C", 0.9562, 0.1521, 0.3824], ["C", 0.0456, 0.8578, 0.3855], ["C", 0.1477, 0.5509, 0.3821], ["Si", 0.103, 0.2014, 0.3471], ["Si", 0.1974, 0.9018, 0.3477], ["Si", 0.2974, 0.5987, 0.3471], ["Si", 0.4021, 0.3015, 0.3469], ["Si", 0.5018, 0.9985, 0.3473], ["Si", 0.5968, 0.6985, 0.3471], ["Si", 0.7009, 0.4002, 0.3474], ["Si", 0.8032, 0.0971, 0.3488], ["Si", 0.8965, 0.8033, 0.3491], ["Si", 0.999, 0.5, 0.3475], ["C", 0.15, 0.05, 0.3128], ["C", 0.45, 0.15, 0.3128], ["C", 0.35, 0.45, 0.3128], ["C", 0.65, 0.55, 0.3128], ["C", 0.55, 0.85, 0.3128], ["C", 0.85, 0.95, 0.3128], ["C", 0.75, 0.25, 0.3128], ["C", 0.05, 0.35, 0.3128], ["C", 0.95, 0.65, 0.3128], ["C", 0.25, 0.75, 0.3128], ["Si", 0.0, 0.0, 0.2781], ["Si", 0.3, 0.1, 0.2781], ["Si", 0.2, 0.4, 0.2781], ["Si", 0.5, 0.5, 0.2781], ["Si", 0.4, 0.8, 0.2781], ["Si", 0.7, 0.9, 0.2781], ["Si", 0.6, 0.2, 0.2781], ["Si", 0.9, 0.3, 0.2781], ["Si", 0.8, 0.6, 0.2781], ["Si", 0.1, 0.7, 0.2781], ["C", 0.25, 0.25, 0.2433], ["C", 0.35, 0.95, 0.2433], ["C", 0.45, 0.65, 0.2433], ["C", 0.55, 0.35, 0.2433], ["C", 0.65, 0.05, 0.2433], ["C", 0.75, 0.75, 0.2433], ["C", 0.85, 0.45, 0.2433], ["C", 0.95, 0.15, 0.2433], ["C", 0.05, 0.85, 0.2433], ["C", 0.15, 0.55, 0.2433], ["Si", 0.1, 0.2, 0.2086], ["Si", 0.2, 0.9, 0.2086], ["Si", 0.3, 0.6, 0.2086], ["Si", 0.4, 0.3, 0.2086], ["Si", 0.5, 1.0, 0.2086], ["Si", 0.6, 0.7, 0.2086], ["Si", 0.7, 0.4, 0.2086], ["Si", 0.8, 0.1, 0.2086], ["Si", 0.9, 0.8, 0.2086], ["Si", 1.0, 0.5, 0.2086], ["C", 0.15, 0.05, 0.1738], ["C", 0.45, 0.15, 0.1738], ["C", 0.35, 0.45, 0.1738], ["C", 0.65, 0.55, 0.1738], ["C", 0.55, 0.85, 0.1738], ["C", 0.85, 0.95, 0.1738], ["C", 0.75, 0.25, 0.1738], ["C", 0.05, 0.35, 0.1738], ["C", 0.95, 0.65, 0.1738], ["C", 0.25, 0.75, 0.1738], ["Si", 0.0, 0.0, 0.139], ["Si", 0.3, 0.1, 0.139], ["Si", 0.2, 0.4, 0.139], ["Si", 0.5, 0.5, 0.139], ["Si", 0.4, 0.8, 0.139], ["Si", 0.7, 0.9, 0.139], ["Si", 0.6, 0.2, 0.139], ["Si", 0.9, 0.3, 0.139], ["Si", 0.8, 0.6, 0.139], ["Si", 0.1, 0.7, 0.139], ["C", 0.25, 0.25, 0.1043], ["C", 0.35, 0.95, 0.1043], ["C", 0.45, 0.65, 0.1043], ["C", 0.55, 0.35, 0.1043], ["C", 0.65, 0.05, 0.1043], ["C", 0.75, 0.75, 0.1043], ["C", 0.85, 0.45, 0.1043], ["C", 0.95, 0.15, 0.1043], ["C", 0.05, 0.85, 0.1043], ["C", 0.15, 0.55, 0.1043], ["Si", 0.1035, 0.2002, 0.0677], ["Si", 0.2024, 0.8986, 0.0709], ["Si", 0.2996, 0.5985, 0.0705], ["Si", 0.3964, 0.2984, 0.0682], ["Si", 0.4981, 0.0005, 0.0699], ["Si", 0.6024, 0.6996, 0.0697], ["Si", 0.7032, 0.4017, 0.0684], ["Si", 0.8, 0.1012, 0.0708], ["Si", 0.8975, 0.8021, 0.0707], ["Si", 0.9967, 0.501, 0.0677], ["C", 0.1566, 0.0441, 0.0352], ["C", 0.4453, 0.1468, 0.0327], ["C", 0.3472, 0.4516, 0.0342], ["C", 0.6557, 0.5529, 0.0322], ["C", 0.5504, 0.8502, 0.037], ["C", 0.8495, 0.9528, 0.0368], ["C", 0.751, 0.2479, 0.0352], ["C", 0.0498, 0.3516, 0.0296], ["C", 0.9435, 0.6569, 0.0347], ["C", 0.251, 0.7485, 0.0372], ["Si", 0.0047, 0.9906, 0.0041], ["Si", 0.3067, 0.0649, 0.9971], ["Si", 0.1966, 0.4337, 0.9964], ["Si", 0.5009, 0.4969, 0.0013], ["Si", 0.406, 0.7839, 0.0039], ["Si", 0.6943, 0.9169, 0.0037], ["Si", 0.5984, 0.2034, 0.0014], ["Si", 0.9012, 0.2697, 0.9987], ["Si", 0.7942, 0.6361, 0.9962], ["Si", 0.0961, 0.7133, 0.0042], ["O", 0.4804, 0.5096, 0.7322], ["O", 0.0322, 0.3818, 0.8933], ["O", 0.9457, 0.6478, 0.4398], ["O", 0.5656, 0.4352, 0.5675], ["O", 0.9587, 0.263, 0.6497], ["O", 0.2358, 0.4153, 0.5802], ["O", 0.8831, 0.5555, 0.7218], ["Ta", 0.471, 0.9988, 0.555], ["O", 0.2756, 0.9959, 0.5471], ["O", 0.7319, 0.3278, 0.8758], ["O", 0.8422, 0.5754, 0.9504], ["O", 0.9427, 0.0383, 0.7051], ["O", 0.6817, 0.5395, 0.6747], ["Ta", 0.0421, 0.7099, 0.7462], ["O", 0.6706, 0.3018, 0.7125], ["O", 0.468, 0.9248, 0.6103], ["O", 0.7413, 0.0908, 0.7743], ["O", 0.3501, 0.4498, 0.4398], ["O", 0.3257, 0.9031, 0.8593], ["O", 0.0767, 0.0795, 0.893], ["O", 0.3025, 0.2474, 0.8677], ["O", 0.5496, 0.3502, 0.9775], ["O", 0.7522, 0.2525, 0.439], ["O", 0.9275, 0.004, 0.615], ["Ta", 0.8311, 0.7237, 0.8225], ["O", 0.8686, 0.3831, 0.5735], ["O", 0.9825, 0.5447, 0.6246], ["O", 0.1739, 0.3735, 0.659], ["O", 0.2498, 0.3793, 0.951], ["O", 0.1741, 0.5724, 0.7241], ["O", 0.2651, 0.2925, 0.7253], ["O", 0.2023, 0.8117, 0.7579], ["Ta", 0.8251, 0.9889, 0.5084], ["O", 0.648, 0.058, 0.9771], ["O", 0.4603, 0.1516, 0.4405], ["O", 0.7373, 0.7832, 0.9762], ["O", 0.3631, 0.9175, 0.9764], ["Ta", 0.8581, 0.44, 0.9061], ["O", 0.4109, 0.6576, 0.581], ["Ta", 0.7229, 0.2312, 0.8224], ["O", 0.5704, 0.1134, 0.8439], ["O", 0.6605, 0.8313, 0.8416], ["O", 0.6878, 0.2285, 0.622], ["O", 0.9702, 0.9305, 0.5416], ["Ta", 0.7007, 0.2936, 0.5681], ["O", 0.4522, 0.6428, 0.9772], ["O", 0.513, 0.1766, 0.5602], ["O", 0.105, 0.034, 0.8036], ["Ta", 0.0438, 0.36, 0.6061], ["O", 0.1823, 0.0579, 0.4409], ["O", 0.9863, 0.6254, 0.7965], ["O", 0.5188, 0.8419, 0.441], ["O", 0.0007, 0.2425, 0.7417], ["Ta", 0.3391, 0.9406, 0.7296], ["O", 0.0528, 0.3509, 0.4396], ["O", 0.4601, 0.9297, 0.7791], ["O", 0.6469, 0.5488, 0.4399], ["O", 0.9158, 0.8627, 0.7709], ["Ta", 0.1082, 0.2064, 0.6915], ["O", 0.0686, 0.2024, 0.5667], ["O", 0.6331, 0.9319, 0.531], ["O", 0.8366, 0.3256, 0.9548], ["O", 0.3448, 0.5824, 0.6509], ["O", 0.9083, 0.1927, 0.8227], ["Ta", 0.3471, 0.7751, 0.6261], ["Ta", 0.3118, 0.4608, 0.7029], ["Ta", 0.8554, 0.6175, 0.6627], ["O", 0.0507, 0.852, 0.9772], ["Ta", 0.6788, 0.5015, 0.7379], ["Ta", 0.1278, 0.9501, 0.8548], ["O", 0.7683, 0.7706, 0.6379], ["Ta", 0.5044, 0.9391, 0.8357], ["O", 0.1781, 0.83, 0.6105], ["O", 0.7084, 0.6506, 0.7768], ["O", 0.4502, 0.3428, 0.6506], ["O", 0.4495, 0.0898, 0.7057], ["O", 0.7703, 0.166, 0.5264], ["O", 0.169, 0.0952, 0.6371], ["O", 0.1377, 0.5801, 0.9769], ["O", 0.2404, 0.7474, 0.44], ["O", 0.9636, 0.1269, 0.9775], ["Ta", 0.5789, 0.1973, 0.6752], ["Ta", 0.1851, 0.2493, 0.9093], ["O", 0.9428, 0.0511, 0.4638], ["O", 0.2592, 0.1288, 0.9529], ["Ta", 0.8481, 0.9373, 0.6622], ["O", 0.9776, 0.8315, 0.8546], ["O", 0.8183, 0.592, 0.8638], ["O", 0.7648, 0.8756, 0.4614], ["O", 0.9638, 0.7744, 0.6893], ["O", 0.1891, 0.0455, 0.7194], ["Ta", 0.9331, 0.0756, 0.7688], ["O", 0.6926, 0.3814, 0.7877], ["Ta", 0.4028, 0.4684, 0.6008], ["O", 0.6828, 0.026, 0.672], ["O", 0.3755, 0.8185, 0.686], ["Ta", 0.1094, 0.023, 0.5837]]}, "definitions": "The barrier for holes is the channel's valence edge less the insulator's, and that for electrons is the insulator's conduction edge less the channel's. By our own rule, the glass's valence edge passes over one filled level for every 20 anions, which in oxides usually puts it 0.2 to 0.7 eV under the highest, and with nitrogen can put it further. Its conduction edge passes over up to as many empty levels that are spread over fewer than ten atoms.", "run_times": ["r²SCAN and HSE06 on the channel's crystal in our DFT code (8 atoms): 9 s on 16 vCPUs (AMD EPYC).", "melt, quench and vibrations of the glass with PET-MAD, 6 runs (98 atoms): 900 to 1,981 s each on 4 vCPUs (AMD EPYC, Intel Xeon).", "r²SCAN relaxation of the glass in our DFT code, 6 runs (98 atoms): 135 to 507 s each on 16 vCPUs (AMD EPYC, Intel Xeon).", "levels of the glass in our DFT code, once with HSE06 and twice with dielectric-dependent PBE0, 6 runs (98 atoms): 205 to 414 s each on 16 vCPUs (AMD EPYC).", "melt and quench of the insulator on the channel with PET-MAD, 10 runs (227 atoms): 835 to 3,066 s each on 16 vCPUs (AMD EPYC, Intel Xeon).", "r²SCAN relaxation of the stack in our DFT code, 10 runs (227 atoms): 102 to 287 s each on 16 vCPUs (Intel Xeon)."]}